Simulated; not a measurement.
{"formula": "CaMg2Sn2", "space_group": "I4/mmm", "property": "plasma frequency and Fermi velocity", "method": {"name": "r²SCAN", "program": "The DFT code and BoltzTraP2 26.3.1", "known_error": "In our tests on 28 metals, its plasma frequencies missed the measured ones by 13% in the median and were mostly too high, most of all in the magnets Fe and FeSn, at 1.7 and 2.6 times the measured."}, "notes": ["BoltzTraP2 interpolated the bands from 153 irreducible k-points. The sums over the Fermi surface are at 300 K, without spin–orbit coupling. The plasma frequency is Drude's, unscreened. All electrons are taken to have one mean free path λ, which isn't calculated. Correlations that make electrons heavier are left out."], "values": {"plasma_frequency_eV": 3.23, "rms_fermi_velocity_1e5_m_per_s": 6.18, "resistivity_times_mean_free_path_1e-16_ohm_m2": 31.1, "lowest_plasma_frequency_eV": 2.87, "highest_plasma_frequency_eV": 3.4, "resistivity_times_mean_free_path_along_best_axis_1e-16_ohm_m2": 29.1, "resistivity_times_mean_free_path_along_worst_axis_1e-16_ohm_m2": 36.0}, "structure": {"cell": {"a": 4.655, "c": 12.422}, "sites": [["Ca", "2a", 0, 0, 0], ["Mg", "4d", 0, 0.5, 0.25], ["Sn", "4e", 0, 0, 0.3863]], "relaxed_in": "r²SCAN", "starting_structure": "a calculated one from the Alexandria database"}, "ground_state": {"method": "r²SCAN", "program": "dft", "energy_above_hull_meV_per_atom": 58, "magnetic_order": "none"}, "notes_on_the_results": {"notes": ["The plasma frequency is 3.40 eV in the ab plane and 2.87 along c, with a root mean square of 3.23. On their own k-mesh, these sums have 0.28 states per eV and atom at the Fermi level.", "The resistivity times λ is 29.1 × 10⁻¹⁶ Ω m² in the ab plane and 36.0 along c, with a harmonic mean of 31.1."]}, "run_times": {"this_property": ["r²SCAN single point with band energies, 2 runs (5 atoms, 400 k-points): 7 s (bands at 65 k-points) and 9 s (bands at 153 k-points) on 4 vCPUs (AMD EPYC).", "r²SCAN single point with band energies (5 atoms, 400 k-points, bands at 320 k-points): 7 s on 16 vCPUs (AMD EPYC).", "BoltzTraP2, band interpolation and Boltzmann transport, 2 runs (5 atoms, 5 bands): 8 s (153 irreducible k-points) and 9 s (65 irreducible k-points) on 4 vCPUs (AMD EPYC).", "Together these used 4.1 vCPU-minutes."]}}